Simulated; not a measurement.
{"property": "capture of carriers at a defect's level", "host": "monoclinic ZrO₂", "formula": "ZrO2", "space_group": "P2_1/c", "defect": "Ta on a site of Zr", "symbol": "Ta_Zr", "level": "(+1/0)", "series": ["Capture at the levels of Ta_Zr in monoclinic ZrO₂", "Capture at the (+1/0) level of Ta_Zr in monoclinic ZrO₂, alone and with a neighbouring defect", "Capture at the (+1/0) level of defects on a site of Zr in monoclinic ZrO₂", "Capture at the (+1/0) level of Ta on a cation's site, in several hosts"], "method": "Every value is calculated by DFT, and not measured, in our plane-wave PAW DFT code. Each is under its method's name: the screened hybrid HSE06; DD-r²SCAN, which is r²SCAN with a share of 1/ε∞ = 0.206 of unscreened exact exchange; the middle-range hybrid HISS; or plain r²SCAN, whose gap is too narrow. The cell has 144 sites, on r²SCAN's lattice, with one mean-value k-point and smooth cutoffs centred on 510 eV (HSE06 and HISS) and 540 eV (DD-r²SCAN and r²SCAN). Each charge's start came from a search of many sites, shapes and spins in r²SCAN and HSE06, on an earlier build. HSE06 relaxed those starts. To find two states that a downhill path joins, one charge's structure is then given the other charge and relaxed. Each method relaxed both states at those spins, and followed each along the line through the minima, with closed shells kept unpolarised. Lower electronic states were searched for at both minima's structures, and not at the other points. The points take a looser SCF tolerance than the default, which moved a test's energy by under 0.2 meV. Where the carrier leaves its orbital on the defect, the difference of the two curves is extended as a straight line. Levels have Kumagai and Oba's correction (Phys. Rev. B 89, 195205), and count from that method's own band edges. The ions beyond the cell are added, as a second vibration that a point charge displaces, to the relaxation energies, Huang–Rhys factors, light, barriers and cross-sections. Cross-sections follow Alkauskas, Yan and Van de Walle (Phys. Rev. B 90, 075202), on each method's anharmonic curves. All take HSE06's electron–phonon coupling with the bands within 26 meV of the edge, uncorrected for the cell's charge, and a point charge's Sommerfeld factor at HSE06's harmonic mean mass. That analysis is by our own code. There is no spin–orbit coupling, dispersion term, vibrational entropy or narrowing of the gap by vibrations.", "lab_check": {"result": "This kind missed most of the marks that were set before it was compared with measurements. Only its levels passed. The figures are HSE06's, mostly for Si, Ge and GaN, and no gate oxide or silicon nitride was checked.", "levels": "Passed in HSE06 and DD-r²SCAN, and missed in the other two. 55 of 57 were found, and missed by 0.13 eV on average (10% of the gap), and by up to 0.67. DD-r²SCAN's missed by 0.13, HISS's by 0.18 and r²SCAN's by 0.28. Differences within a host missed by 0.14 eV, which is 90% of their mean size, though those over 0.2 eV had the right sign in 93% of pairs. The only three in oxides (Ga₂O₃ and ZnO) were all about 0.4 eV too shallow (34 to 71% of their depth). HSE06's gaps of GaN and AlN are 8% too narrow, and the other hybrids' 5 to 16% too wide. Oxides' gaps may be further off.", "relaxation_energies": "Missed. 20 were too large by 0.17 eV on average (53% of the measured mean), as an offset and not a factor, and the other hybrids' were larger still. In GaN about 0.07 eV of that comes from how the measured ones are defined. Changes within a host were good to 28%, and those over 0.1 eV had the right sign in 96% of pairs. Ten phonon energies were 37% too low, largely as they leave out the ions beyond the cell.", "light": "Missed. All 16 energies were too low, by 0.45 eV on average (17%; DD-r²SCAN's missed by 12% and HISS's by 11%) and by up to 1.3 in ZnO, though changes over 0.2 eV within a host all had the right sign. Ten widths in GaN were within 11% on average, but their order was unreliable.", "cross_sections": "Missed badly. 30 of 44 got a value. The 16 that release under three times their relaxation energy were off by a median factor of 10, and by up to 10⁵. The other 14 were off by a median factor of about 6,000, and by up to 10¹⁰ or more, nearly all too low, as were all 7 at attractive centres.", "barriers": "Missed. The cross-sections' own had a value for only 11, which missed by 0.02 eV on average, or as much as their size. Of the 16 classical barriers on the curves, 8 were under 0.1 eV, and the rest were 0.12 to 2.3 eV. So a high barrier or a small cross-section here doesn't show that the real capture is slow."}, "known_error": "A random sample, of 69 levels of 25 defects, was repeated in HSE06 in a cell about twice as large, at one k-point. In gaps over 2 eV the levels moved by 0.3% of the gap on average, the relaxation energies by 1.5% of their mean and the barriers by 5% of theirs. In narrower gaps those were 1.3%, 7% and 27%, the last mostly in a few cases. Cross-sections typically moved under twofold, but at worst by over 10⁵ (in Ge). By the later, fuller set of those repeats, about one in nine distances between the minima, and one in seven Huang–Rhys factors, moved by 10% or more. Searching 26 crossings in all coordinates changed their barriers by about 20% of their mean, and lowered 5 by over 0.1 eV. In a small cell, VASP's HSE06 repeated 172 sums of the two relaxation energies to 0.3% of their mean in the wider gaps, and to 0.5% in the narrower. In one more it ended in another electronic state, and was 55% higher. A barrier that rests on an extended curve is rough. Searching 61 defects again, with three times the random moves, found a lower state at 7 of their 183 stable charges (4%).", "definitions": "Q is the mass-weighted distance along the straight line from the higher charge's minimum (x = 0) to the lower's (x = 1). A charge's relaxation energy is its energy at the other's structure above its own minimum. Its phonon energy is from the cell's curvature along Q about that minimum, and its Huang–Rhys factor counts the phonons in its relaxation. A barrier on the curves is the least classical energy at which the two states meet, with the carrier at its band's edge. Tunnelling or a crossing off the line can make a real activation energy far lower, and a repulsive centre's field adds to it. Marcus's is (released − λ)²/4λ, for the mean relaxation energy λ, where the two are within twofold. A capture is inverted if it releases more than the final charge's relaxation energy. Light's energies are vertical ones, between the level and that band's edge. They're given where they lie in the gap and both charges keep the carrier on the defect, and don't show that it glows. A width is at half height, for a Gaussian. It takes one vibration along the line for all those in the cell, and so is narrower than they would give wherever soft and stiff ones both take part. A cross-section is for direct capture by many phonons alone, into one final structure, and is the coefficient over √(3kT/m), with the density-of-states mass. It leaves out capture through excited or hydrogen-like states, other vibrations, Auger capture and light, so a real one can be far larger. The carrier is taken to be in its band, though many oxides trap holes by themselves. A host's atom between the sites, with an empty site beside it, has sometimes just swung aside by about 1 Å, with its bonds whole. A small v is a vacancy.", "notes_with_values_in_HSE06_unless_they_name_another_method": ["In this host HSE06 traps a hole with no defect, about 0.18 eV from its band's edge. So a defect binds one only by as much as its level is deeper than that."], "band_gap_eV": {"HSE06": 5.29, "DD-r²SCAN": 6.01, "HISS": 6.14, "r²SCAN": 4.15}, "level_above_valence_band_eV": {"HSE06": 4.61, "DD-r²SCAN": 4.95, "HISS": 5.12, "r²SCAN": 3.87}, "distance_between_the_minima_u½Å": {"HSE06": 1.26, "DD-r²SCAN": 1.26, "HISS": 1.21, "r²SCAN": 1.16}, "longest_move_of_an_atom_Å": {"HSE06": 0.11, "DD-r²SCAN": 0.11, "HISS": 0.11, "r²SCAN": 0.09}, "part_of_each_relaxation_energy_from_ions_beyond_the_cell_eV": 0.27, "states": [{"charge": 1, "net_spin_μB": 0, "structure_in_HSE06": "One Ta lies on a 7-fold site of Zr, with 7 O at 1.94 to 2.24 Å.", "relaxation_energy_eV": {"HSE06": 0.84, "DD-r²SCAN": 0.89, "HISS": 0.95, "r²SCAN": 0.67}, "phonon_energy_meV": {"HSE06": 56, "DD-r²SCAN": 58, "HISS": 64, "r²SCAN": 50}, "Huang_Rhys_factor": {"HSE06": 13.0, "DD-r²SCAN": 14.0, "HISS": 14.0, "r²SCAN": 11.0}}, {"charge": 0, "net_spin_μB": 1, "structure_in_HSE06": "One Ta lies on a 7-fold site of Zr, with 7 O at 2.01 to 2.24 Å.", "relaxation_is_a_rough_one_from_an_extended_curve_in": "HSE06 and r²SCAN", "relaxation_energy_eV": {"HSE06": 0.75, "DD-r²SCAN": 0.81, "HISS": 0.91, "r²SCAN": 0.54}, "phonon_energy_meV": {"HSE06": 53, "DD-r²SCAN": 55, "HISS": 61, "r²SCAN": 43}, "Huang_Rhys_factor": {"HSE06": 12.0, "DD-r²SCAN": 13.0, "HISS": 14.0, "r²SCAN": 9.4}}], "electron_capture": {"reaction": "Ta_Zr(+1) + e⁻ → Ta_Zr(0)", "centre": "attractive", "energy_released_eV": {"HSE06": 0.68, "DD-r²SCAN": 1.06, "HISS": 1.02, "r²SCAN": 0.28}, "barrier_rests_on_an_extended_curve_in": "HSE06, DD-r²SCAN, HISS and r²SCAN", "barrier_on_the_curves_eV": {"HSE06": 0.0, "DD-r²SCAN": 0.02, "HISS": 0.0, "r²SCAN": 0.03}, "Marcus's_barrier_eV": {"HSE06": 0.0, "DD-r²SCAN": 0.01, "HISS": 0.0, "r²SCAN": 0.04}, "emitted_light_eV": {"DD-r²SCAN": 0.25, "HISS": 0.11}, "absorbed_light_that_frees_the_carrier_eV": {"HSE06": 1.52, "DD-r²SCAN": 1.95, "HISS": 1.97, "r²SCAN": 0.95}, "doubts_on_the_cross_section": "A value over 1.4e-14 cm² passes what s-wave scattering allows at 300 K, so it only shows that the capture is very fast.", "direct_multiphonon_cross_section_at_300_K_cm²": {"HSE06": 5e-13, "DD-r²SCAN": 3.6e-13, "HISS": 4.4e-13, "r²SCAN": 1.8e-13}, "its_range_among_the_hybrids_in_decades": 0.1, "in_HSE06": {"coupling_eV_per_u½Å": 0.092, "coupling_taken_at": "Ta_Zr(0)", "Sommerfeld_factor_at_300_K": 9.7, "coefficient_at_300_K_cm³_per_s": 3.3e-06, "cross_section_cm²": {"150 K": 1.1e-12, "450 K": 3e-13}, "its_activation_energy_near_300_K_eV": -0.03}}, "hole_capture": {"reaction": "Ta_Zr(0) + h⁺ → Ta_Zr(+1)", "centre": "neutral", "energy_released_eV": {"HSE06": 4.61, "DD-r²SCAN": 4.95, "HISS": 5.12, "r²SCAN": 3.87}, "barrier_on_the_curves_eV": {"HSE06": "over 2.5", "DD-r²SCAN": "over 2.5", "HISS": "over 2.5", "r²SCAN": "over 2.5"}, "Marcus's_barrier_eV": {"HSE06": "over 2.5", "DD-r²SCAN": "over 2.5", "HISS": "over 2.5", "r²SCAN": "over 2.5"}, "emitted_light_eV": {"HSE06": 3.77, "DD-r²SCAN": 4.06, "HISS": 4.16, "r²SCAN": 3.2}, "its_width_at_0_K_eV": {"HSE06": 0.55, "DD-r²SCAN": 0.57, "HISS": 0.6, "r²SCAN": 0.51}, "absorbed_light_that_frees_the_carrier_eV": {"DD-r²SCAN": 5.76, "HISS": 6.03}, "doubts_on_the_cross_section": "In HSE06 the capture releases over three times its relaxation energy, where one vibration gives far too little, and other routes usually take over.", "direct_multiphonon_cross_section_at_300_K_cm²": {"HSE06": "under 1e-24", "DD-r²SCAN": "under 1e-24", "HISS": "under 1e-24", "r²SCAN": "under 1e-24"}, "in_HSE06": {"coupling_eV_per_u½Å": 0.0077, "coupling_taken_at": "Ta_Zr(0)", "Sommerfeld_factor_at_300_K": 1.0}}, "agreement_between_methods": {"the_level_lies": {"in the gap's upper half": "HSE06, DD-r²SCAN, HISS and r²SCAN"}, "the_lower_barrier_on_the_curves_is": {"the electron's": "HSE06, DD-r²SCAN, HISS and r²SCAN"}, "the_electron's_capture_is": {"not inverted": "HSE06 and r²SCAN", "inverted": "DD-r²SCAN and HISS"}, "the_hole's_capture_is": {"inverted": "HSE06, DD-r²SCAN, HISS and r²SCAN"}, "range_of_λ_among_the_hybrids_as_percent_of_its_mean": 16}, "atoms_in_HSE06": {"orbital_that_takes_the_carrier": "By Löwdin's projections at x = 0.5 and one k-point, which can make like atoms differ, it has 63% on Ta1 (mostly d), and 3% on the half of the atoms that is furthest from the defect.", "bonds_and_near_distances_that_change_most_Å_from_+1_to_0": ["O3–Zr2 2.372 → 2.248", "O3–Ta1 2.054 → 2.148", "O1–Ta1 1.935 → 2.012", "O2–Ta1 1.973 → 2.046", "Zr1–O2 2.124 → 2.051", "O4–Ta1 2.056 → 2.122"], "columns": "atom | place at x = 0, in Å from the defect's middle | move to x = 1, in Å | moments at x = 0 and 1, in μB | Bader charges likewise", "nearest_atoms": ["Ta1 | 0.00 0.00 0.00 | 0.02 0.01 -0.02 | 0.00 0.67 | 3.10 2.70", "O1 | -1.16 -1.39 0.69 | 0.00 -0.05 0.03 | 0.00 0.02 | -1.30 -1.33", "O2 | -1.61 1.11 -0.28 | -0.03 0.06 -0.03 | 0.00 0.02 | -1.31 -1.33", "O3 | 0.64 1.43 1.32 | -0.03 0.08 0.07 | 0.00 0.03 | -1.36 -1.39", "O4 | 1.51 -1.06 -0.92 | 0.06 -0.03 -0.07 | 0.00 0.02 | -1.36 -1.38", "O5 | -0.72 -0.62 -1.83 | 0.00 0.00 -0.03 | 0.00 0.01 | -1.32 -1.33", "O6 | 1.10 -1.00 1.61 | 0.03 -0.01 0.01 | 0.00 0.02 | -1.37 -1.38", "O7 | 1.07 1.54 -1.22 | 0.01 0.03 -0.01 | 0.00 0.02 | -1.38 -1.39", "Zr1 | -2.89 2.64 0.44 | 0.01 -0.01 -0.01 | 0.00 0.02 | 2.74 2.72", "Zr2 | -0.44 3.09 2.63 | 0.01 -0.01 0.00 | 0.00 0.01 | 2.73 2.73"]}, "curves_in_HSE06": {"columns": "x | Q in u½Å | the cell's energy in eV above its own minimum, of Ta_Zr(+1) | of Ta_Zr(0). Brackets mark a point that the curve leaves out, as one charge's electrons are changing their state there or before it, and a dash one that wasn't obtained.", "points": ["-2.02 | -2.53 | 2.613 | –", "-1.50 | -1.88 | 1.410 | –", "-1.00 | -1.25 | 0.608 | –", "-0.49 | -0.62 | 0.144 | (0.721)", "0.00 | 0.00 | 0.000 | (0.458)", "0.25 | 0.31 | 0.036 | 0.276", "0.50 | 0.63 | 0.145 | 0.127", "0.75 | 0.94 | 0.323 | 0.032", "1.00 | 1.26 | 0.570 | 0.000", "1.52 | 1.91 | 1.306 | 0.145", "2.06 | 2.59 | 2.364 | 0.604", "2.61 | 3.27 | 3.757 | 1.404", "3.18 | 3.99 | 5.550 | 2.606"]}, "host_crystal": {"primitive_cell_Å": ["5.1534 0.0000 -0.0098", "0.0000 5.2249 0.0000", "-0.8617 0.0000 5.2606"], "supercell_matrix": [[-1, -2, -1], [1, -2, 1], [-2, 1, 1]], "nearest_image_Å": 12.5, "means_over_directions_in_r²SCAN": {"optical_permittivity": 4.86, "static_permittivity": 20.1, "mean_longitudinal_optical_phonon_meV": 87}, "masses_of_one_band_and_valley_in_HSE06": {"electron": {"density_of_states": 3.1, "harmonic_mean": 1.4}, "hole": {"density_of_states": 3.3, "harmonic_mean": 2.6}}}, "run_times": ["HSE06 relaxation and search for lower electronic states in our DFT code, 3 runs (144 atoms): 24 to 38 s each on one H100.", "HSE06 in our DFT code: both charges' relaxations, the points of both curves, and the searches for lower electronic states (144 atoms): 197 s on one H100.", "HSE06 relaxation of the perfect supercell, and band edges in the primitive cell, in our DFT code (144 atoms): 16 s on one H200.", "HSE06 electron–phonon couplings with the band edges in our DFT code (144 atoms): 152 s on one H100.", "DD-r²SCAN in our DFT code: both charges' relaxations, the points of both curves, and the searches for lower electronic states (144 atoms): 255 s on one H100.", "DD-r²SCAN relaxation of the perfect supercell, and band edges in the primitive cell, in our DFT code (144 atoms): 24 s on one H200.", "HISS in our DFT code: both charges' relaxations, the points of both curves, and the searches for lower electronic states (144 atoms): 261 s on one H100.", "HISS relaxation of the perfect supercell, and band edges in the primitive cell, in our DFT code (144 atoms): 33 s on one H200.", "r²SCAN in our DFT code: both charges' relaxations, the points of both curves, and the searches for lower electronic states (144 atoms): 903 s on 32 vCPUs (AMD EPYC 9755).", "r²SCAN relaxation of the perfect supercell, and band edges in the primitive cell, in our DFT code (144 atoms): 12 s on 32 vCPUs (AMD EPYC)."]}